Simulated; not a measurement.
{"formula": "Zr4InSiC2", "space_group": "P-6m2", "property": "Bader charges", "method": {"name": "r²SCAN, with Bader's analysis of the density", "program": "our DFT code", "known_error": "In our tests on over 100 crystals, our DFT code's and VASP's mean charges of an element differed by 0.01 e in the median, and by about 0.3 e at most, in perchlorates, where our DFT code's match a calculation with all the electrons."}, "notes": ["Sites are numbered by element in the order of the structure's list, and are given only where an element's atoms differ by 0.05 e or more.", "A Bader charge is not an oxidation state: in a salt it's usually smaller, and in an alloy it also counts how the atoms share the space.", "Our own script averages the atoms' charges, and gives any maximum of the density on a bond between two like atoms of a non-metal or metalloid to those atoms.", "Electrons between the atoms, as in an electride, count as an atom's unless the density has a maximum there."], "values": {"mean_charges_e": {"Zr": 1.64, "In": -0.96, "Si": -1.21, "C": -2.19}, "charges_of_unlike_sites_e": {"Zr1": 1.67, "Zr2": 1.61}, "mean_basin_volumes_Å3": {"Zr": 14.0, "In": 29.1, "Si": 24.1, "C": 14.7}}, "structure": {"cell": {"a": 3.346, "c": 14.292}, "sites": [["Zr", "2g", 0, 0, 0.3523], ["Zr", "2h", "1/3", "2/3", 0.176], ["In", "1a", 0, 0, 0], ["Si", "1d", "1/3", "2/3", 0.5], ["C", "2i", "2/3", "1/3", 0.2623]], "relaxed_in": "r²SCAN", "starting_structure": "a calculated one from the Open Quantum Materials Database"}, "ground_state": {"method": "r²SCAN", "program": "our DFT code", "energy_above_hull_meV_per_atom": 105, "magnetic_order": "none"}, "run_times": {"this_property": ["Our DFT code, r²SCAN single point with Bader charges (8 atoms, 900 k-points): 32 s on 4 vCPUs (Intel Xeon)."]}}